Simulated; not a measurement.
{"reaction": "[Hf(OH)₄(H₂O)₂] + HF ⇌ [HfF(OH)₃(H₂O)₃]", "what": "Exchange of hydroxide, oxide or water for HF, to give Hf(IV) with 1 × fluoride, at a net charge of 0", "ligand": {"name": "fluoride", "as_a_neutral_molecule": "HF", "SMILES_without_its_movable_protons,_and_with_its_donors_numbered": "[F-:1]"}, "about": "An equilibrium in water at 25 °C and infinite dilution, of the sort that decides what wet etches, cleans and polishes dissolve and keep in solution. A complex here has one central atom, and is given in its lowest form found, with whatever number of bound waters that has. Ions and ligands are crossed to fill series, so many of these species would really precipitate, polymerise or react further, or form too slowly to be seen, and none of that is considered.", "series": ["Exchange of hydroxide, oxide or water for HF, to give M(IV) with 1 × fluoride, at a net charge of 0", "Exchange of hydroxide, oxide or water for L, with a charge of 0, to give Hf(IV) with 1 × L, at a net charge of 0", "Exchange of hydroxide, oxide or water for HF, to give Hf(IV) with n × fluoride, at a net charge of 0", "Exchange of hydroxide, oxide or water for HF, to give Hf(IV) with 1 × fluoride, at a net charge of q"], "method": {"solvent": "There are two models of the water, both inside a continuum. The fuller one gives each solute 12 explicit outer waters, beyond any that are bound to its centre. The other has no outer waters. The continuum has no hydrogen bonds, and hydrates small or highly charged ions too weakly, so without outer waters a reaction that neutralises charge is often too favourable by many powers of ten.", "structures": "The learned potential OrbMol-v2, with a cheap continuum and corrections from DFT, searched the number of bound waters, the donors, the protons' places, the shape and the conformation. The lowest forms were then relaxed in B3LYP-D4 by PySCF, in C-PCM water with SMD's radii, with def2-SVP on H to F, def2-TZVP on heavier atoms (less the main groups' f functions), and diffuse functions on N, chalcogens and halogens. They were ranked by their free energy in ωB97M-V, the main method, less 8 kJ/mol for each bound water, which is our estimate of its gain from outer waters. The lowest was given outer waters, as were any close second and any likely form with one or two more bound waters, which may last only among outer ones. The lowest of those was then taken, by that method and the potential's vibrations, or by DFT's own where those were in doubt. It's used in every method. The model with no outer waters uses the form from which that cluster was begun, which needn't be its own lowest. Except under its clusters, a species is described below as it is with no outer waters.", "outer_waters": "The learned potential searched about 250 arrangements of the outer waters on that form, and B3LYP-D4 relaxed the whole of the likeliest cluster in which the solute keeps its protons and ligands. Its vibrations are from one-sided differences of DFT's forces, less the potential's estimate of their anharmonic error. A solute X has the chemical potential of X(H₂O)₁₂, less that of (H₂O)₁₂ at a twelfth of the liquid's concentration. One minimum so stands for the liquid's many arrangements. Bound waters may come off as it relaxes, which leaves more than 12 outer ones, and those further ones are subtracted at water's own chemical potential. The solute's conformation isn't searched again among the waters, so it may keep an inner hydrogen bond that they would really open. A free ligand, or an ion with only water's ligands, usually has the mean of two or three independent searches. Any CCSD(T) value with outer waters is ωB97M-V's, plus what CCSD(T) changes in the reaction without them, in which each proton is for this counted as H₃O⁺ less H₂O. There is none if a species has another form among the waters.", "free_energies": "All methods share the terms for nuclear motion: a rigid rotor with B3LYP-D4's unscaled harmonic vibrations, from differences of its forces, with Grimme's free-rotor entropy for modes under about 100 cm⁻¹. Small imaginary wavenumbers, which waters' nearly free turns often give, count as real. The terms include the spin's multiplicity and the symmetry number, which for a complex and its clusters is that of its donors on the nearest ideal polyhedron, halved if it's chiral and its ligand isn't. A linear complex has the whole molecule's, if that is larger. Other forms, conformers and orbital degeneracy aren't counted. Solutes are at 1 mol/L, and water is the pure liquid.", "stand_ins": "So it searched again, with a closed-shell element standing in for the centre, for the outer waters of [Hf(OH)₄(H₂O)₂], and for the outer waters of [HfF(OH)₃(H₂O)₂]. DFT relaxed both results with the real element, and the second was taken if it was clearly lower or a new form.", "energies": "Final energies are single points by PySCF, in the def2-TZVPD basis with density fitting, in SMD's continuum of water at 25 °C, with SMD18's radii for Br and I and at least 2 Å for each metal. Elements past Kr have def2's scalar-relativistic core potentials, and there is no other relativity, no spin–orbit coupling and no counterpoise correction. The second continuum is C-PCM, with 1.2 times the van der Waals radii (1.32 Å for H, and at least 2.4 Å for metals) and no surface tensions. The values in a vacuum are on the same structures. There most ions with two or more negative charges don't bind their last electrons, which only the basis holds in. CCSD(T) is a composite estimate of its basis limit in a vacuum, with ωB97M-V's solvation energy added: Hartree–Fock in quadruple zeta, MP2's correlation extrapolated from triple and quadruple zeta (both by PySCF), and Psi4's DLPNO-CCSD(T) less its local MP2 in triple zeta, with its normal cut-offs, but for a tight one on pairs and looser ones on triples. The bases are jun-cc-pV(n+d)Z for H, B to F and Al to Cl, cc-pwCVnZ for the d block, and aug-cc-pwCVnZ less its highest diffuse shell for the heavier p block, with core potentials from Cu on. The d block's outer cores and the heavier p block's d shells are correlated, and other cores are frozen. On 14 small reactions of ours, the local approximation was 0.014 eV (0.6% of their mean size) from canonical CCSD(T) on average, and at most 0.04 eV (3%), and bound every complex a little too weakly.", "water": "With outer waters, a water molecule's chemical potential is the step from (H₂O)₁₂ to (H₂O)₁₃, by the means of about 16 searches of each. Without them, it's that of one molecule in the continuum, at 55.34 mol/L.", "properties": "Charges, spins and Wiberg's bond orders are of ωB97M-V's orbitals in SMD, in intrinsic atomic orbitals that are built on the free atoms' Hartree–Fock orbitals. The frontier levels are that calculation's too, where the lowest empty one is often a diffuse state, and the dipole is about the centre of mass.", "tests": "Of 464 species that were searched again with twice the starts, 13 came out over 14 kJ/mol lower with outer waters, which is 2.5 powers of ten in a constant, and 13 as much higher. The largest fall was 25 kJ/mol. Of 925 searches of outer waters on ions that had several, 1 ended over 25 kJ/mol above their middle one, or the lower of two. Such a stray is left out, but wouldn't be noticed in a complex with a ligand, which nearly always has only one. In 189 reactions with no outer waters, ωB97M-V/def2-QZVPPD was 2.9 kJ/mol from the main method on average (4.2% of their free energies' mean size). In 189 reactions with no outer waters, ωB97M-V by Psi4 was 0.9 kJ/mol from the main method on average (1.3% of their free energies' mean size).", "runs": "The runs below include those on rival forms, whose warnings needn't apply to the forms that are used."}, "results": [{"model": "with 12 outer waters", "equation": "[Hf(OH)₄(H₂O)₂] + HF ⇌ [HfF(OH)₃(H₂O)₃]", "known_error": "We found too few measured constants of this sort to check it. As a rough guide, this is the check of our binding constants. Against 553 binding constants that were measured, or follow from measured constants, ωB97M-V's values with 12 outer waters were 2.5 powers of ten off on average (50% of their mean size), with a mean error of +1.8.", "scatter": "Independent searches of one solute's outer waters scatter by about 6 kJ/mol, which here is a standard deviation of about 1.3 in the value.", "log₁₀ K of exchange": {"ωB97M-V": 8.0, "PBE0-D3(BJ)": 5.4, "r²SCAN-D4": 7.3}, "agreement": "The 3 methods agree in sign, and span 2.6, or 32% of ωB97M-V's value. They share the structures and the model of the water, whose errors aren't in that spread."}, {"model": "with no outer waters", "equation": "[Hf(OH)₄(H₂O)₂] + HF ⇌ [HfF(OH)₃(H₂O)₂] + H₂O", "known_error": "We found too few measured constants of this sort to check it. As a rough guide, this is the check of our binding constants. Against 553 binding constants that were measured, or follow from measured constants, ωB97M-V's values with no outer waters were 9.3 powers of ten off on average (185% of their mean size), with a mean error of +9.3.", "log₁₀ K of exchange": {"ωB97M-V": 12.3, "PBE0-D3(BJ)": 12.1, "r²SCAN-D4": 12.6, "LC-ωPBE-D3(BJ)": 12.7, "CCSD(T)": 12.1}, "agreement": "The 5 methods agree in sign, and span 0.6, or 5% of ωB97M-V's value. They share the structures and the model of the water, whose errors aren't in that spread.", "in_another_continuum": {"ωB97M-V in C-PCM": 12.4}}], "free_energy's_parts_kJ_per_mol": {"ωB97M-V energy in a vacuum": -95.2, "ωB97M-V SMD solvation": 17.8, "B3LYP-D4 nuclear motion, with spin and symmetry": 7.3, "total with no outer waters": -70.0, "ωB97M-V change to the model with outer waters": 24.1, "total with 12 outer waters": -45.8}, "species": [{"species": "[Hf(OH)₄(H₂O)₂]", "spin": "singlet", "coordination_number": 6, "shape": "distorted octahedral", "opposite_each_other": ["H₂O and OH", "H₂O and OH", "OH and OH"], "bonds_to_the_centre": [{"donor": "OH", "B3LYP-D4_lengths_Å": [2.021, 2.024, 2.038, 2.04], "ωB97M-V_bond_orders": [0.82, 0.81, 0.76, 0.76]}, {"donor": "H₂O", "B3LYP-D4_lengths_Å": [2.356, 2.368], "ωB97M-V_bond_orders": [0.29, 0.28]}], "ωB97M-V_charges_e": {"Hf": 1.69, "H₂O, on average": 0.17, "OH, on average": -0.51}, "most_positive_proton": {"on": "O", "ωB97M-V_charge_e": 0.435, "B3LYP-D4_bond_length_Å": 0.971}, "ωB97M-V_levels_eV": {"highest filled": -10.552, "lowest empty": 0.599}, "ωB97M-V_dipole_D": 15.72, "ωB97M-V_SMD_solvation_energy_kJ_per_mol": -217.2, "CCSD_T1_diagnostic": 0.015, "B3LYP-D4_zero_point_energy_kJ_per_mol": 253.5, "symmetry_number": 2, "searched": {"relaxations by the learned potential": 264, "constitutions ranked by DFT": 9, "forms that DFT began to relax": 6}, "other_forms": [{"form": "[Hf(OH)₄(H₂O)]", "spin": "singlet", "shape": "trigonal bipyramidal", "donors": {"OH": 4, "H₂O": 1}, "free_energy_above_it_with_no_outer_waters_kJ_per_mol": {"ωB97M-V": 10.7, "PBE0-D3(BJ)": 4.7, "r²SCAN-D4": 11.2, "LC-ωPBE-D3(BJ)": 7.1}}], "its_clusters_with_outer_waters": [{"hydrogen_bonds_given_to_the_outer_waters": 7, "hydrogen_bonds_taken_from_them": 5, "ωB97M-V_charge_on_them_e": 0.03, "B3LYP-D4_bonds_to_the_centre_Å": {"OH": [1.998, 2.036, 2.067, 2.097], "H₂O": [2.283, 2.369]}, "ωB97M-V_chemical_potential_less_that_with_no_outer_waters_kJ_per_mol": -18.2}, {"hydrogen_bonds_given_to_the_outer_waters": 8, "hydrogen_bonds_taken_from_them": 5, "ωB97M-V_charge_on_them_e": 0.0, "B3LYP-D4_bonds_to_the_centre_Å": {"OH": [2.013, 2.021, 2.071, 2.114], "H₂O": [2.293, 2.334]}, "ωB97M-V_chemical_potential_less_that_with_no_outer_waters_kJ_per_mol": -17.4}, {"hydrogen_bonds_given_to_the_outer_waters": 6, "hydrogen_bonds_taken_from_them": 4, "ωB97M-V_charge_on_them_e": 0.13, "B3LYP-D4_bonds_to_the_centre_Å": {"OH": [2.0, 2.057, 2.061, 2.087], "H₂O": [2.28, 2.326]}, "ωB97M-V_chemical_potential_less_that_with_no_outer_waters_kJ_per_mol": -18.5}]}, {"species": "HF", "spin": "singlet", "most_positive_proton": {"on": "F", "ωB97M-V_charge_e": 0.511, "B3LYP-D4_bond_length_Å": 0.936}, "ωB97M-V_most_negative_donor's_charge_e": -0.51, "ωB97M-V_levels_eV": {"highest filled": -14.327, "lowest empty": 2.126}, "ωB97M-V_dipole_D": 2.17, "ωB97M-V_SMD_solvation_energy_kJ_per_mol": -17.9, "CCSD_T1_diagnostic": 0.01, "B3LYP-D4_zero_point_energy_kJ_per_mol": 23.4, "symmetry_number": 1, "searched": {"relaxations by the learned potential": 88, "constitutions ranked by DFT": 1, "forms that DFT began to relax": 1}, "its_clusters_with_outer_waters": [{"hydrogen_bonds_given_to_the_outer_waters": 1, "hydrogen_bonds_taken_from_them": 2, "ωB97M-V_charge_on_them_e": 0.17, "ωB97M-V_chemical_potential_less_that_with_no_outer_waters_kJ_per_mol": -12.1}, {"hydrogen_bonds_given_to_the_outer_waters": 1, "hydrogen_bonds_taken_from_them": 1, "ωB97M-V_charge_on_them_e": 0.16, "ωB97M-V_chemical_potential_less_that_with_no_outer_waters_kJ_per_mol": -9.1}, {"hydrogen_bonds_given_to_the_outer_waters": 1, "hydrogen_bonds_taken_from_them": 2, "ωB97M-V_charge_on_them_e": 0.17, "ωB97M-V_chemical_potential_less_that_with_no_outer_waters_kJ_per_mol": -8.6}]}, {"species": "[HfF(OH)₃(H₂O)₂]", "spin": "singlet", "coordination_number": 6, "shape": "distorted octahedral", "opposite_each_other": ["F and OH", "H₂O and OH", "H₂O and OH"], "bonds_to_the_centre": [{"donor": "F", "B3LYP-D4_lengths_Å": [2.019], "ωB97M-V_bond_orders": [0.61]}, {"donor": "OH", "B3LYP-D4_lengths_Å": [2.008, 2.015, 2.021], "ωB97M-V_bond_orders": [0.85, 0.82, 0.79]}, {"donor": "H₂O", "B3LYP-D4_lengths_Å": [2.348, 2.366], "ωB97M-V_bond_orders": [0.29, 0.28]}], "ωB97M-V_charges_e": {"Hf": 1.74, "F": -0.62, "H₂O, on average": 0.17, "OH, on average": -0.49}, "most_positive_proton": {"on": "O", "ωB97M-V_charge_e": 0.437, "B3LYP-D4_bond_length_Å": 0.971}, "ωB97M-V_levels_eV": {"highest filled": -10.765, "lowest empty": 0.604}, "ωB97M-V_dipole_D": 13.91, "ωB97M-V_SMD_solvation_energy_kJ_per_mol": -186.5, "CCSD_T1_diagnostic": 0.0149, "B3LYP-D4_zero_point_energy_kJ_per_mol": 224.1, "symmetry_number": 1, "searched": {"relaxations by the learned potential": 264, "constitutions ranked by DFT": 9, "forms that DFT began to relax": 6}, "other_forms": [{"form": "[HfF(OH)₃(H₂O)]", "spin": "singlet", "shape": "trigonal bipyramidal", "donors": {"F": 1, "OH": 3, "H₂O": 1}, "free_energy_above_it_with_no_outer_waters_kJ_per_mol": {"ωB97M-V": 18.4, "PBE0-D3(BJ)": 11.5, "r²SCAN-D4": 18.2, "LC-ωPBE-D3(BJ)": 14.1}}], "B3LYP-D4_harmonic_wavenumbers_cm⁻¹": "84 92 101 107 128 136 154 155 156 175 186 193 202 228 243 255 302 311 378 398 432 478 507 524 549 553 598 1564 1570 3755 3756 3831 3833 3839 3842 3854", "B3LYP-D4_atoms_Å": "Hf 0.000 0.000 0.000; F -0.343 -1.962 -0.325; O -2.096 -0.001 -1.058; O 1.930 -0.098 0.572; O -0.811 0.007 1.837; O 0.764 -0.238 -2.227; O -0.093 1.963 -0.472; H -2.368 -0.799 -1.541; H -2.337 0.753 -1.620; H 2.689 -0.052 -0.025; H -0.997 0.789 2.376; H 0.647 0.517 -2.826; H 0.496 -1.024 -2.730; H -0.638 2.427 -1.120", "forms_compared_with_outer_waters": {"about": "Each is from its own search, and as DFT left it. Their free energies are by ωB97M-V and the learned potential's vibrations, and are unsure by about 10 kJ/mol. ", "forms": [{"form": "[HfF(OH)₃(H₂O)₃]", "spin": "singlet", "shape": "capped octahedral", "donors": {"F": 1, "H₂O": 3, "OH": 3}, "free_energy_kJ_per_mol": 0}, {"form": "[HfF(OH)₃(H₂O)₂]", "spin": "singlet", "shape": "octahedral", "donors": {"F": 1, "H₂O": 2, "OH": 3}, "free_energy_kJ_per_mol": 6}]}, "its_clusters_with_outer_waters": [{"its_form_in_this_cluster": {"form": "[HfF(OH)₃(H₂O)₃]", "spin": "singlet", "shape": "capped octahedral", "donors": {"F": 1, "H₂O": 3, "OH": 3}}, "hydrogen_bonds_given_to_the_outer_waters": 9, "hydrogen_bonds_taken_from_them": 7, "ωB97M-V_charge_on_them_e": -0.03, "B3LYP-D4_bonds_to_the_centre_Å": {"F": [2.054], "OH": [2.073, 2.075, 2.128], "H₂O": [2.3, 2.304, 2.32]}, "ωB97M-V_chemical_potential_less_that_with_no_outer_waters_kJ_per_mol": -12.9}], "the_first_cluster's_B3LYP-D4_atoms_Å": "Hf 0.000 0.000 0.000; F -0.514 -1.719 -1.000; O -2.163 0.344 -0.765; O 2.014 0.491 0.100; O -0.959 -0.117 1.834; O 0.328 0.489 -2.228; O -0.276 2.107 0.124; H -2.818 -0.381 -0.572; H -2.586 1.191 -0.511; H 2.344 1.311 -0.323; H -1.665 0.533 2.045; H 0.437 1.450 -2.415; H -0.344 0.150 -2.878; H 0.231 2.538 0.845; O 2.504 1.067 2.767; H 1.862 0.531 3.282; H 2.354 0.798 1.826; O 1.073 -1.701 1.116; H 0.722 -2.264 1.851; H 2.049 -1.802 1.072; O -2.421 -2.365 2.057; H -3.053 -2.210 2.776; H -1.897 -1.516 1.983; O -2.754 2.860 0.205; H -1.752 2.729 0.176; H -2.951 3.693 -0.249; O -2.419 -2.603 -2.558; H -1.646 -2.394 -1.978; H -2.270 -3.500 -2.891; O -3.837 -1.711 -0.278; H -3.382 -2.076 0.516; H -3.511 -2.239 -1.037; O -1.454 -0.451 -4.053; H -1.898 -1.226 -3.638; H -2.163 0.192 -4.206; O -3.029 1.640 2.627; H -3.087 2.181 1.806; H -3.850 1.126 2.647; O 3.759 -1.462 0.523; H 3.250 -0.635 0.291; H 4.319 -1.211 1.273; O 3.102 2.864 -1.051; H 3.739 2.638 -1.745; H 2.287 3.135 -1.533; O 0.068 -3.103 3.219; H 0.190 -2.296 3.766; H -0.862 -3.038 2.912; O 1.112 3.373 2.249; H 1.670 2.597 2.511; H 1.739 4.024 1.902; O 0.473 -0.442 4.046; H 0.036 0.013 4.782; H -0.105 -0.277 3.243; O 0.588 3.207 -2.079; H 0.027 3.908 -2.442; H 0.177 2.916 -1.205"}], "run_times": ["a search by a learned potential (OrbMol-v2, with a cheap continuum), with single points by B3LYP-D4 in C-PCM water in PySCF, 4 runs (2 to 18 atoms): 18 to 220 s each on 8 vCPUs (AMD EPYC).", "relaxation of the likeliest forms by B3LYP-D4 in C-PCM water, in PySCF, 2 runs (17 to 18 atoms): 314 to 441 s each on 8 vCPUs (AMD EPYC).", "a search by a learned potential (OrbMol-v2, with a cheap continuum), with single points and forces by B3LYP-D4 in C-PCM water in PySCF, 2 runs (20 to 21 atoms): 123 to 214 s each on 8 vCPUs (AMD EPYC, Intel Xeon).", "relaxation of the likeliest forms by B3LYP-D4 in C-PCM water, in PySCF, 2 runs (2 to 3 atoms): 16 to 17 s each on 4 vCPUs (AMD EPYC).", "vibrations by B3LYP-D4 in C-PCM water, in PySCF, 4 runs (2 to 12 atoms): 5 to 464 s each on 4 vCPUs (AMD EPYC).", "def2-TZVPD single points in PySCF, in four functionals in SMD water, and in ωB97M-V also in C-PCM and a vacuum, 10 runs (2 to 17 atoms): 9 to 368 s each on 4 vCPUs (AMD EPYC).", "vibrations by B3LYP-D4 in C-PCM water, in PySCF, 2 runs (14 to 15 atoms): 168 to 211 s each on 16 vCPUs (AMD EPYC).", "a search for forms with more bound waters by a learned potential (OrbMol-v2, with a cheap continuum), with single points by B3LYP-D4 in C-PCM water in PySCF, 2 runs (20 to 21 atoms): 76 to 96 s each on 8 vCPUs (AMD EPYC).", "a search of outer waters by a learned potential (OrbMol-v2, with a cheap continuum), 8 runs (38 to 56 atoms): 374 to 993 s each on 32 vCPUs (AMD EPYC, Intel Xeon).", "relaxation with outer waters by B3LYP-D4 in C-PCM water, in PySCF, 13 runs (38 to 56 atoms): 313 to 1,190 s each on 16 vCPUs (AMD EPYC, Intel Xeon).", "a search of outer waters by a learned potential (OrbMol-v2, with a cheap continuum), with a closed-shell stand-in for the centre, 5 runs (50 to 56 atoms): 596 to 1,184 s each on 32 vCPUs (AMD EPYC, Intel Xeon).", "vibrations with outer waters by B3LYP-D4 in C-PCM water, in PySCF, 11 runs (38 to 56 atoms): 856 to 2,813 s each on 32 vCPUs (AMD EPYC, Intel Xeon).", "def2-TZVPD single points in PySCF, in three functionals in SMD water, 4 runs (50 to 51 atoms): 943 to 1,152 s each on 16 vCPUs (AMD EPYC, Intel Xeon).", "def2-TZVPD single points in PySCF, in three functionals in SMD water, 3 runs (38 atoms): 551 to 857 s each on 8 vCPUs (AMD EPYC, Intel Xeon).", "def2-TZVPD single points in PySCF, in three functionals in SMD water (56 atoms): 813 s on 32 vCPUs (AMD EPYC)."]}